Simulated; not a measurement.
{"material": "I4/mmm Pt₂Si(112) on I4/m Nb₅Se₄(100)", "family": "joints between two conductors", "design": {"substrate": "Nb5Se4", "film": "Pt2Si", "fit": 1}, "method": "One abrupt interface between two stoichiometric slabs in vacuum, at 0 K, with the film strained to the substrate. Indices are on the axes of each space group's standard setting. Each crystal was relaxed beforehand in r²SCAN+rVV10 in VASP. The learned potential PET-MAD ranked its faces and endings, and with D3 chose the arrangement, and but for magnetic metals and some other magnets set the film's thinning and inner displacements and each slab's far face, which DFT holds as they are. r²SCAN+rVV10 in our DFT code (PAW, 480 eV, dipole correction) relaxed up to 6 Å on each side of the interface, and the same atoms of each slab alone, for up to three pairs of endings. The values are those of the pair with the highest work of separation less the cost of its two cuts, which is the potential's less what the bare slabs gain in DFT.", "check_against_measurements": {"summary": "The works were compared with published values for 30 pairs. The 6 pairs of solid elements, whose values rest on estimated surface energies, were 0.27 J/m² off (root mean square), but the 24 of a metal on a carbide, nitride or boride, mostly measured as liquid drops and then raised by 28% (the median by which the solid metals' calculated surface energies exceed their liquids' measured surface tensions), were 1.3 J/m² too high on average, and their differences hardly beat predicting none (1.15 against 1.26 J/m²). The work functions of 41 faces, nearly all of elements, were 0.31 eV off, and 0.11 eV too low on average. Works between other compounds, and the distance, are unchecked. About a fifth of the library was added after this comparison: most of its magnets, ordered alloys and semimetals, every crystal of over 24 atoms, and those with Pr, Nd or a noble gas.", "properties": {"work of separation": {"bar": "missed, with an error in a change of 1.18 J/m², against a bar of 0.45 and 1.44 for predicting no change", "least_change_taken_as_resolved": "1.45 J/m²"}, "contact potential": {"bar": "missed, with an error in a change of 0.41 eV, against a bar of 0.30 and 0.82 for predicting no change", "least_change_taken_as_resolved": "0.45 eV"}}}, "warnings": ["Nothing tests how far the two crystals would react in time, or whether this interface could be grown. Other faces, endings or oxygen contents can give very different values."], "substrate": {"formula": "Nb5Se4", "space_group": "I4/m", "lattice_lengths_A": [9.904, 9.904, 3.444], "face": "(100)", "cells_in_the_ending": 1, "outer_planes_before_relaxing": "Se, Nb at 0.9 Å, Nb at 1.5 Å, Se at 2.2 Å", "on_the_relaxed_bare_face": "each element's outermost atom lies at a depth of 0.0 Å for Se and 1.4 Å for Nb", "bare_work_function_eV": 4.08}, "film": {"formula": "Pt2Si", "space_group": "I4/mmm", "lattice_lengths_A": [3.938, 3.938, 5.954], "face": "(112)", "cells_in_the_ending": 1, "outer_planes_before_relaxing": "Pt₂Si, Pt₂Si at 2.0 Å", "on_the_relaxed_bare_face": "each element's outermost atom lies at a depth of 0.0 Å for Si and 0.2 Å for Pt", "note": "The lattice lengths are the unstrained crystal's, and the bare levels the strained film's.", "bare_work_function_eV": 5.37}, "fit": "3 cells of Pt₂Si(112) on 2 of Nb₅Se₄(100), with [1-31] along [001], in 68.2 Å² and 108 atoms; the film is strained by +1.8% and −1.6% in the plane and +0.1% along its normal", "values": {"work_of_separation_J_per_m2": 0.85, "shortest_distance_across_A": 2.39, "contact_potential_eV": 1.29}, "standard_errors": {}, "definitions": {"work_of_separation_J_per_m2": "The energy to part the interface into two relaxed slabs, with the film still strained.", "shortest_distance_across_A": "The shortest distance between an atom of the substrate and one of the film.", "contact_potential_eV": "The film's work function less the substrate's, on the bare faces that join."}, "search": ["the learned potential PET-MAD, with D3's dispersion, relaxed 32 placings, and has a work of separation of 1.16 J/m² for this one", "Nb₅Se₄ ends, before relaxing and in one cell of its face, in Se, Nb at 0.9 Å, Nb at 1.5 Å, Se at 2.2 Å", "Pt₂Si ends, before relaxing and in one cell of its face, in Pt₂Si, Pt₂Si at 2.0 Å"], "other_endings": [], "bonding": "shortest distance across 2.39 Å (Pt–Se, the film's atom first); contacts within 1.17 times their covalent radii and 0.7 Å of both atoms' shortest: Pt–Se 4.4 per nm² at 2.39–2.83 Å, Si–Nb 2.9 per nm² at 2.65–3.10 Å, Pt–Nb 5.9 per nm² at 2.67–3.20 Å", "structure": {"cell_A": [[6.889, 0.0, 0.0], [0.0, 9.904, 0.0], [0.0, 0.0, 40.96]], "symbols": "Se Nb Nb Se Nb Se Nb Nb Se Se Nb Nb Se Nb Se Nb Nb Se Se Nb Nb Se Nb Se Nb Nb Se Se Nb Nb Se Nb Se Nb Nb Se Se Nb Nb Se Nb Se Nb Nb Se Se Nb Nb Se Nb Se Nb Nb Se Pt Pt Si Pt Pt Si Pt Pt Si Pt Pt Si Pt Pt Si Pt Pt Si Pt Pt Si Pt Pt Si Pt Pt Si Pt Pt Si Pt Pt Si Pt Pt Si Pt Pt Si Pt Pt Si Pt Pt Si Pt Pt Si Pt Pt Si Pt Pt Si", "substrate_atoms": 54, "positions_from_the_learned_potential_A": [[3.45, 0.7, 6.81], [1.72, 9.03, 8.2], [1.73, 1.6, 8.69], [0.0, 7.3, 9.44], [0.01, 9.89, 10.23], [3.45, 2.72, 10.49], [1.73, 7.97, 11.4], [1.73, 1.34, 12.0], [1.72, 5.5, 12.21], [0.0, 9.38, 12.93], [0.0, 3.68, 13.04], [0.0, 6.89, 13.75], [1.72, 2.16, 14.42], [1.72, 4.95, 15.0], [1.72, 7.74, 15.58], [0.0, 3.02, 16.25], [0.01, 6.22, 16.96], [3.44, 0.55, 17.16], [1.71, 4.4, 17.75], [1.83, 8.57, 18.11], [1.65, 1.96, 18.62], [0.02, 7.09, 19.49], [6.87, 0.02, 19.83], [3.44, 2.87, 20.54], [2.01, 8.03, 21.16], [1.46, 1.43, 21.74], [0.06, 9.27, 22.37], [0.01, 0.7, 6.81], [5.17, 9.03, 8.2], [5.17, 1.6, 8.69], [3.45, 7.3, 9.44], [3.45, 9.89, 10.23], [0.0, 2.72, 10.49], [5.17, 7.97, 11.4], [5.17, 1.34, 12.0], [5.17, 5.5, 12.21], [3.45, 9.38, 12.93], [3.45, 3.68, 13.04], [3.44, 6.89, 13.75], [5.17, 2.16, 14.42], [5.17, 4.95, 15.0], [5.17, 7.74, 15.58], [3.44, 3.02, 16.25], [3.44, 6.21, 16.92], [6.88, 0.47, 17.12], [5.18, 4.41, 17.74], [5.07, 8.58, 18.12], [5.22, 1.97, 18.61], [3.45, 6.77, 19.46], [3.44, 0.2, 19.89], [6.86, 3.12, 20.44], [4.92, 8.09, 21.08], [5.4, 1.42, 21.82], [3.37, 9.73, 22.51], [5.52, 6.77, 34.04], [0.86, 5.17, 34.04], [0.89, 7.62, 34.15], [2.03, 6.79, 32.07], [6.62, 8.45, 32.07], [4.33, 7.62, 32.16], [5.46, 6.78, 30.09], [0.88, 5.13, 30.09], [0.87, 7.6, 30.1], [1.96, 6.76, 28.06], [6.6, 8.41, 28.06], [4.3, 7.56, 28.08], [5.43, 6.6, 26.15], [0.88, 5.11, 25.99], [0.76, 7.59, 25.74], [1.89, 6.52, 23.56], [6.23, 7.36, 23.63], [3.99, 7.31, 24.24], [0.92, 0.17, 34.04], [3.16, 8.47, 34.04], [3.19, 1.02, 34.15], [4.33, 0.18, 32.07], [2.03, 1.85, 32.07], [6.62, 1.01, 32.16], [0.87, 0.17, 30.09], [3.17, 8.43, 30.09], [3.17, 1.0, 30.1], [4.3, 0.14, 28.13], [2.03, 1.83, 28.09], [6.64, 0.97, 28.1], [0.77, 0.11, 26.05], [3.05, 8.36, 26.13], [3.15, 0.94, 26.07], [4.77, 9.87, 24.55], [1.92, 1.96, 24.3], [6.51, 1.62, 24.23], [3.22, 3.47, 34.04], [5.45, 1.87, 34.04], [5.48, 4.32, 34.15], [6.62, 3.48, 32.07], [4.32, 5.15, 32.07], [2.03, 4.31, 32.16], [3.16, 3.47, 30.09], [5.47, 1.83, 30.09], [5.46, 4.3, 30.1], [6.62, 3.51, 28.1], [4.3, 5.12, 28.13], [2.0, 4.33, 28.05], [3.25, 3.55, 26.12], [5.42, 1.94, 26.29], [5.52, 4.25, 25.48], [6.75, 3.83, 23.42], [4.36, 5.1, 23.47], [2.24, 4.26, 24.03]], "relaxed_positions_A": [[3.45, 0.7, 6.81], [1.72, 9.03, 8.2], [1.73, 1.6, 8.69], [0.0, 7.3, 9.44], [0.01, 9.89, 10.23], [3.45, 2.72, 10.49], [1.73, 7.97, 11.4], [1.73, 1.34, 12.0], [1.72, 5.5, 12.21], [0.0, 9.38, 12.93], [0.0, 3.68, 13.04], [0.0, 6.89, 13.75], [1.72, 2.16, 14.42], [1.72, 4.95, 15.0], [1.72, 7.74, 15.58], [0.0, 3.02, 16.25], [0.0, 6.22, 16.97], [3.46, 0.62, 17.25], [1.71, 4.37, 17.79], [1.77, 8.61, 18.03], [1.56, 1.96, 18.76], [0.02, 7.05, 19.52], [6.9, -0.11, 19.86], [3.44, 2.81, 20.6], [2.03, 7.99, 21.26], [1.48, 1.43, 21.78], [0.09, 9.27, 22.43], [0.01, 0.7, 6.81], [5.17, 9.03, 8.2], [5.17, 1.6, 8.69], [3.45, 7.3, 9.44], [3.45, 9.89, 10.23], [0.0, 2.72, 10.49], [5.17, 7.97, 11.4], [5.17, 1.34, 12.0], [5.17, 5.5, 12.21], [3.45, 9.38, 12.93], [3.45, 3.68, 13.04], [3.44, 6.89, 13.75], [5.17, 2.16, 14.42], [5.17, 4.95, 15.0], [5.17, 7.74, 15.58], [3.44, 3.02, 16.25], [3.45, 6.18, 16.94], [6.89, 0.53, 17.14], [5.18, 4.37, 17.79], [5.14, 8.6, 18.03], [5.34, 1.96, 18.79], [3.46, 6.98, 19.38], [3.45, 0.1, 19.92], [6.9, 3.28, 20.58], [4.95, 8.05, 21.17], [5.44, 1.4, 21.76], [3.41, 9.72, 22.59], [5.47, 6.8, 34.08], [0.82, 5.21, 34.09], [0.85, 7.66, 34.2], [1.99, 6.82, 32.12], [6.58, 8.48, 32.12], [4.28, 7.65, 32.21], [5.41, 6.81, 30.13], [0.83, 5.16, 30.13], [0.83, 7.63, 30.14], [1.91, 6.79, 28.09], [6.55, 8.44, 28.09], [4.24, 7.6, 28.13], [5.37, 6.6, 26.19], [0.8, 5.1, 26.01], [0.73, 7.61, 25.85], [1.81, 6.55, 23.67], [6.18, 7.43, 23.74], [3.94, 7.3, 24.25], [0.88, 0.2, 34.08], [3.11, 8.51, 34.09], [3.14, 1.05, 34.2], [4.28, 0.22, 32.12], [1.98, 1.88, 32.12], [6.58, 1.05, 32.21], [0.82, 0.21, 30.13], [3.13, 8.46, 30.13], [3.12, 1.03, 30.14], [4.26, 0.2, 28.14], [1.99, 1.85, 28.1], [6.6, 1.02, 28.13], [0.73, 0.16, 26.07], [3.04, 8.38, 26.16], [3.14, 0.97, 26.05], [4.85, 9.84, 24.65], [1.83, 2.04, 24.36], [6.45, 1.69, 24.19], [3.18, 3.5, 34.08], [5.41, 1.91, 34.09], [5.44, 4.36, 34.2], [6.58, 3.52, 32.12], [4.28, 5.18, 32.12], [1.99, 4.35, 32.21], [3.12, 3.51, 30.13], [5.42, 1.86, 30.13], [5.42, 4.33, 30.14], [6.58, 3.56, 28.15], [4.25, 5.15, 28.18], [1.95, 4.34, 28.08], [3.2, 3.61, 26.14], [5.4, 2.03, 26.29], [5.42, 4.3, 25.35], [6.65, 3.91, 23.33], [4.26, 5.15, 23.33], [2.19, 4.29, 24.02]], "largest_force_eV_per_A": 0.047}, "run_times": ["structure search with the learned potential PET-MAD and D3 (108 atoms): 204 s on 16 vCPUs (AMD EPYC).", "r²SCAN+rVV10 relaxation of a slab in our DFT code, 3 runs (54 to 108 atoms): 91 to 307 s each on 16 vCPUs (AMD EPYC, Intel Xeon).", "r²SCAN+rVV10 single point of a slab in our DFT code, 3 runs (54 to 108 atoms): 56 to 188 s each on 16 vCPUs (AMD EPYC, Intel Xeon)."]}